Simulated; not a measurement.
{"series": "P in place of the X (X is the site's own atom), at the dangling bond that H106 leaves in a stack of SiO₂ on Si(001) (model 3), and in stacks of the same bonding, by the channel's share of Ge", "what_changes": "the channel's share of Ge", "about": "These values are gathered from the members' own records, and the series may have further members that aren't given here. A pair of members is compared in the methods that have both. The methods disagree on it if two put it in opposite orders, each by more than any stated margin, and it's otherwise too close to tell if one is within that margin. Signs are counted likewise. A percentage is null where the mean size is within the margin. Agreement between methods doesn't show that they're right.", "quantities": [{"quantity": "the energy that passivation takes up, in eV, with atoms exchanged with their elements and the Fermi level at mid-gap in the material that each member names", "methods_and_checks": [{"for": ["0%: a dangling bond on Si, backed by three Si (a centre of the Pb family), with Si"], "about": "Plane-wave PAW DFT, with waves that fade out about a cutoff of 510 eV and end at 561, the one k-point (¼, ¼, ¼) and 0.01 eV of Gaussian smearing. The meta-GGA r²SCAN and the screened hybrid HSE06 each relaxed all the atoms, at a fixed lattice. The learned potential PET-MAD proposed the forms. Each defect is in its lowest held charge, and a group such as OH is whole unless a note says otherwise. A layer's band edges are calculated apart, in the same functional on a k-mesh, and lined up by the potential at its inner atoms. They are the bulk material's, and lack a thin layer's confinement, though a monolayer's are those of the lone sheet. A crystal's have r²SCAN's shift from spin–orbit coupling, which nothing else has, and a glass's lie in the tails of its bands. Against 10 measured activation energies of H₂'s reaction with dangling bonds and of the H's loss, with zero-point terms, HSE06 was 0.35 eV off on average (16% of their size). That missed our marks, but beat predicting no change between like cases. The others' mean misses were: HISS 0.36 eV (17%), r²SCAN 0.39 eV (18%). At the Si and Ge of a channel, its barriers counted from H₂ in the gas were on average 0.33 eV too low (21%), and its energies to free an H atom 0.48 eV too high (18%). Some of the measured barriers count from H₂ dissolved in the oxide, which could move that first error by 0.1 eV (6%) either way. Those are all in Si, SiGe, SiC or SiO₂, and no other material's, passivant's or step's energy was checked. r²SCAN's anharmonic X–H stretches were on average 2.6% from 12 measured ones, some of them on free surfaces. That failed our check, as it did no better between like cases than predicting no change. Against 10 measured levels of dangling bonds at Si and SiC under SiO₂, HSE06 was 0.58 eV off on average (28% of the gap). That failed our check, as it did no better between like cases than predicting no change. On Si its +1/0 levels were on average 0.31 eV too low (28%), and its 0/−1 levels 0.13 eV too high (12%). On SiC those of a C adatom over a second-layer C, which may not be the measured centre, were 2.01 eV too high (62%). Against 46 measured levels of main-group defects in bulk crystals, placed in the middle of such stacks' channels, HSE06 gave a value for 43, and was 0.13 eV off on average (7% of the gap). That missed our marks, but beat predicting no change between like cases. Against 24 measured levels of transition metals placed likewise, HSE06 was 0.18 eV off on average (13% of the gap). That passed our check. Against 9 measured levels in insulators, which are less surely assigned, HSE06 gave a value for 7, and was 0.54 eV off on average (8% of the insulator's calculated gap), mostly too low. That missed our marks, but beat predicting no change between like cases. Against 36 measured valence offsets at insulators, HSE06 was 0.73 eV off on average (36% of their size), mostly too low. That missed our marks, but beat predicting no change between like cases. HSE06's isotropic hyperfine couplings were a median of 22% from 9 measured ones. That missed our marks, but beat predicting no change between like cases. For SiO₂ on Si(001) (model 3), the HSE06 barrier for holes from Si into amorphous SiO₂, as a mean over its interfaces, is 0.69 eV (15%) under the median of 4 laboratories' measurements. For SiO₂ on Si(001) (model 3), the HSE06 barrier for electrons from the valence edge of Si into amorphous SiO₂, as a mean over its interfaces, is 0.55 eV (13%) under the median of 2 laboratories' measurements. On SiO₂ on Si(001) (model 3): The disorder of so small a cell leaves a built-in field of about 0.5 V/nm in the film, in HSE06, which shifts its levels with depth."}, {"for": ["25%: a dangling bond on Si, backed by two Si and one Ge (a centre of the Pb family), with Si₀.₇₅Ge₀.₂₅"], "about": "Plane-wave PAW DFT, with waves that fade out about a cutoff of 510 eV and end at 561, the one k-point (¼, ¼, ¼) and 0.01 eV of Gaussian smearing. The meta-GGA r²SCAN and the screened hybrid HSE06 each relaxed all the atoms, at a fixed lattice. The learned potential PET-MAD proposed the forms. Each defect is in its lowest held charge, and a group such as OH is whole unless a note says otherwise. A layer's band edges are calculated apart, in the same functional on a k-mesh, and lined up by the potential at its inner atoms. They are the bulk material's, and lack a thin layer's confinement, though a monolayer's are those of the lone sheet. A crystal's have r²SCAN's shift from spin–orbit coupling, which nothing else has, and a glass's lie in the tails of its bands. Against 10 measured activation energies of H₂'s reaction with dangling bonds and of the H's loss, with zero-point terms, HSE06 was 0.35 eV off on average (16% of their size). That missed our marks, but beat predicting no change between like cases. The others' mean misses were: HISS 0.36 eV (17%), r²SCAN 0.39 eV (18%). At the Si and Ge of a channel, its barriers counted from H₂ in the gas were on average 0.33 eV too low (21%), and its energies to free an H atom 0.48 eV too high (18%). Some of the measured barriers count from H₂ dissolved in the oxide, which could move that first error by 0.1 eV (6%) either way. Those are all in Si, SiGe, SiC or SiO₂, and no other material's, passivant's or step's energy was checked. r²SCAN's anharmonic X–H stretches were on average 2.6% from 12 measured ones, some of them on free surfaces. That failed our check, as it did no better between like cases than predicting no change. Against 10 measured levels of dangling bonds at Si and SiC under SiO₂, HSE06 was 0.58 eV off on average (28% of the gap). That failed our check, as it did no better between like cases than predicting no change. On Si its +1/0 levels were on average 0.31 eV too low (28%), and its 0/−1 levels 0.13 eV too high (12%). On SiC those of a C adatom over a second-layer C, which may not be the measured centre, were 2.01 eV too high (62%). Against 46 measured levels of main-group defects in bulk crystals, placed in the middle of such stacks' channels, HSE06 gave a value for 43, and was 0.13 eV off on average (7% of the gap). That missed our marks, but beat predicting no change between like cases. Against 24 measured levels of transition metals placed likewise, HSE06 was 0.18 eV off on average (13% of the gap). That passed our check. Against 9 measured levels in insulators, which are less surely assigned, HSE06 gave a value for 7, and was 0.54 eV off on average (8% of the insulator's calculated gap), mostly too low. That missed our marks, but beat predicting no change between like cases. Against 36 measured valence offsets at insulators, HSE06 was 0.73 eV off on average (36% of their size), mostly too low. That missed our marks, but beat predicting no change between like cases. HSE06's isotropic hyperfine couplings were a median of 22% from 9 measured ones. That missed our marks, but beat predicting no change between like cases. On SiO₂ on strained Si₀.₇₅Ge₀.₂₅(001): The disorder of so small a cell leaves a built-in field of about 0.5 V/nm in the film, in HSE06, which shifts its levels with depth. The alloy's order has two planes of pure Si and two of half Ge in turn, which a trend with depth will follow. The three planes beside interface 2 have no Ge."}, {"for": ["50%: a dangling bond on Si, backed by two Si and one Ge (a centre of the Pb family), with Si₀.₅Ge₀.₅"], "about": "Plane-wave PAW DFT, with waves that fade out about a cutoff of 510 eV and end at 561, the one k-point (¼, ¼, ¼) and 0.01 eV of Gaussian smearing. The meta-GGA r²SCAN and the screened hybrid HSE06 each relaxed all the atoms, at a fixed lattice. The learned potential PET-MAD proposed the forms. Each defect is in its lowest held charge, and a group such as OH is whole unless a note says otherwise. A layer's band edges are calculated apart, in the same functional on a k-mesh, and lined up by the potential at its inner atoms. They are the bulk material's, and lack a thin layer's confinement, though a monolayer's are those of the lone sheet. A crystal's have r²SCAN's shift from spin–orbit coupling, which nothing else has, and a glass's lie in the tails of its bands. Against 10 measured activation energies of H₂'s reaction with dangling bonds and of the H's loss, with zero-point terms, HSE06 was 0.35 eV off on average (16% of their size). That missed our marks, but beat predicting no change between like cases. The others' mean misses were: HISS 0.36 eV (17%), r²SCAN 0.39 eV (18%). At the Si and Ge of a channel, its barriers counted from H₂ in the gas were on average 0.33 eV too low (21%), and its energies to free an H atom 0.48 eV too high (18%). Some of the measured barriers count from H₂ dissolved in the oxide, which could move that first error by 0.1 eV (6%) either way. Those are all in Si, SiGe, SiC or SiO₂, and no other material's, passivant's or step's energy was checked. r²SCAN's anharmonic X–H stretches were on average 2.6% from 12 measured ones, some of them on free surfaces. That failed our check, as it did no better between like cases than predicting no change. Against 10 measured levels of dangling bonds at Si and SiC under SiO₂, HSE06 was 0.58 eV off on average (28% of the gap). That failed our check, as it did no better between like cases than predicting no change. On Si its +1/0 levels were on average 0.31 eV too low (28%), and its 0/−1 levels 0.13 eV too high (12%). On SiC those of a C adatom over a second-layer C, which may not be the measured centre, were 2.01 eV too high (62%). Against 46 measured levels of main-group defects in bulk crystals, placed in the middle of such stacks' channels, HSE06 gave a value for 43, and was 0.13 eV off on average (7% of the gap). That missed our marks, but beat predicting no change between like cases. Against 24 measured levels of transition metals placed likewise, HSE06 was 0.18 eV off on average (13% of the gap). That passed our check. Against 9 measured levels in insulators, which are less surely assigned, HSE06 gave a value for 7, and was 0.54 eV off on average (8% of the insulator's calculated gap), mostly too low. That missed our marks, but beat predicting no change between like cases. Against 36 measured valence offsets at insulators, HSE06 was 0.73 eV off on average (36% of their size), mostly too low. That missed our marks, but beat predicting no change between like cases. HSE06's isotropic hyperfine couplings were a median of 22% from 9 measured ones. That missed our marks, but beat predicting no change between like cases. For SiO₂ on strained Si₀.₅Ge₀.₅(001), the HSE06 barrier for electrons from Si₀.₅Ge₀.₅ into amorphous SiO₂, as a mean over its interfaces, is 0.70 eV (23%) under one laboratory's measurement. On SiO₂ on strained Si₀.₅Ge₀.₅(001): The disorder of so small a cell leaves a built-in field of about 0.5 V/nm in the film, in HSE06, which shifts its levels with depth."}], "members": [{"member": "0%: a dangling bond on Si, backed by three Si (a centre of the Pb family), with Si", "HSE06": -1.66, "HISS": -1.69, "r²SCAN": -1.61}, {"member": "25%: a dangling bond on Si, backed by two Si and one Ge (a centre of the Pb family), with Si₀.₇₅Ge₀.₂₅", "HSE06": -1.59, "HISS": -1.61, "r²SCAN": -1.53}, {"member": "50%: a dangling bond on Si, backed by two Si and one Ge (a centre of the Pb family), with Si₀.₅Ge₀.₅", "note": "At mid-gap HSE06 has the charge −1 when bare, and 0 with the passivant.", "HSE06": -1.52, "HISS": -1.6, "r²SCAN": -1.41}], "agreement": {"margin": 0.05, "all methods": {"on_each_member's_sign": {"agree": 3, "disagree": 0}, "on_each_pair's_order": {"agree": 2, "disagree": 0, "too_close_to_tell": 1}}, "HISS against HSE06": {"on_each_member's_sign": {"agree": 3, "disagree": 0}, "on_each_pair's_order": {"agree": 2, "disagree": 0, "too_close_to_tell": 1}, "mean_difference": -0.0433, "mean_absolute_difference_as_percent_of_the_mean_size": 2.7, "mean_absolute_difference_in_changes_between_members_as_percent_of_their_mean_size": 42.9}, "r²SCAN against HSE06": {"on_each_member's_sign": {"agree": 3, "disagree": 0}, "on_each_pair's_order": {"agree": 3, "disagree": 0}, "mean_difference": 0.0733, "mean_absolute_difference_as_percent_of_the_mean_size": 4.6, "mean_absolute_difference_in_changes_between_members_as_percent_of_their_mean_size": 42.9}}}]}